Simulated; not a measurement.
{"formula": "CaAg2Si2", "space_group": "P4/nmm", "property": "relaxed structure and formation energy", "method": {"name": "r²SCAN", "program": "dft", "known_error": "On alloys and other crystals with few anions or none in our tests, it missed measured formation enthalpies by 0.05 eV per atom and volumes by 1.5% on average. Its competing phases and elements may have used any of our builds. Put on one zero, their energies agreed within 0.13 meV per atom in nine of ten, but about one magnetic run in fifty ended in another state."}, "notes": ["The hull is built from a list of measured and predicted phases of these elements, in the same method. Most of those were relaxed by a learned potential and then loosely by DFT, which in a few left the potential's cell as it was.", "In our tests the cohesive energies of 22 transition metals missed by 0.4 eV per atom on average, and a compound carries its elements' errors in proportion.", "The states at the Fermi level are averaged over about 0.1 eV.", "A label such as Ag1 counts that element's sites, in the structure's order.", "The formation energy is relative to fcc Ca, fcc Ag and diamond Si."], "structure": {"origin_choice": 2, "cell": {"a": 4.207, "c": 10.897}, "sites": [["Ca", "2c", 0.25, 0.25, 0.2455], ["Ag", "2a", 0.75, 0.25, 0], ["Ag", "2c", 0.25, 0.25, 0.6372], ["Si", "2b", 0.75, 0.25, 0.5], ["Si", "2c", 0.25, 0.25, 0.8632]], "relaxed_in": "r²SCAN", "before_relaxation": {"source": "a guess, made by putting other elements into a structure that a learned potential had relaxed, and scaling its cell", "space_group": "P4/nmm", "origin_choice": 2, "cell": {"a": 4.374, "c": 10.191}, "sites": [["Ca", "2c", 0.25, 0.25, 0.2405], ["Ag", "2a", 0.75, 0.25, 0], ["Ag", "2c", 0.25, 0.25, 0.6339], ["Si", "2b", 0.75, 0.25, 0.5], ["Si", "2c", 0.25, 0.25, 0.877]]}}, "values": {"formation_energy_eV_per_atom": -0.153, "energy_above_hull_meV_per_atom": 157, "cohesive_energy_eV_per_atom": 3.58, "band_gap_eV": 0.0, "states_at_fermi_level_per_eV_per_atom": 0.36, "unenhanced_sommerfeld_coefficient_mJ_per_K2_per_mol_of_atoms": 0.86, "density_g_per_cm3": 5.37, "volume_Å3_per_atom": 19.29, "magnetic_order": "none", "dimensions_of_bonding": 3, "is_polar": false, "nearest_neighbours_Å": {"Ag–Si": 2.46, "Ca–Si": 3.2}, "neighbours": {"Ca": "8 Si (4 at 3.20 and 4 at 3.48 Å) and 8 Ag (4 at 3.24 and 4 at 3.40 Å) [1 more Si at 4.17 Å]", "Ag1": "4 Si at 2.58 Å, 4 Ag at 2.97 Å and 4 Ca at 3.40 Å", "Ag2": "5 Si (1 at 2.46 and 4 at 2.58 Å) and 4 Ca at 3.24 Å", "Si1": "4 Ag at 2.58 Å, 4 Si at 2.97 Å and 4 Ca at 3.48 Å [distorted cuboctahedron]", "Si2": "5 Ag (1 at 2.46 and 4 at 2.58 Å) and 4 Ca at 3.20 Å"}, "lowest_mixture_of_other_formulas": [{"formula": "Ca2AgSi3", "space_group": "Fmmm", "share_of_atoms": 0.6, "formation_energy_eV_per_atom": -0.516, "structure_is_from": "the Materials Project"}, {"formula": "Ag", "share_of_atoms": 0.3}, {"formula": "Si", "share_of_atoms": 0.1}], "energy_above_that_mixture_meV_per_atom": 157}, "notes_on_the_results": {"notes": ["DFT reaches this structure both by itself and after a learned potential has taken the relaxation's first steps. No distortion of lower symmetry was looked for, except any that an order of spins or orbitals brings, so the crystal may be unstable against one.", "Another structure of this formula, one built by analogy with a form of CaAu₂Si₂, in space group I4/mmm, lies 147 meV per atom below the crystal. That structure has a formation energy of −0.300 eV per atom and 19.0 Å³ per atom, and is listed with 5 atoms in its primitive cell. On its own mesh of k-points, that structure's gap is zero in r²SCAN.", "No lower state came from starting with parallel spins."]}, "run_times": {"relaxation_and_ground_state": ["The learned potential PET-MAD, first guess at the structure, which DFT may not use (10 atoms): 10 s on 4 vCPUs (AMD EPYC).", "r²SCAN single point, 6 runs (10 atoms): from 10 s (196 k-points, light settings) to 18 s (196 k-points, spin-polarised, light settings) on 4 vCPUs (Intel Xeon), summing to 85 s.", "r²SCAN relaxation, 3 runs (10 atoms): from 12 s (100 k-points, 3 steps) to 23 s (72 k-points, 9 steps) on 4 vCPUs (Intel Xeon), summing to 56 s.", "r²SCAN relaxation (10 atoms, 432 k-points, 6 steps): 10 s on 16 vCPUs (AMD EPYC).", "r²SCAN single point with band energies (10 atoms, 256 k-points, bands at 115 k-points): 7 s on 16 vCPUs (AMD EPYC).", "Together these used 15 vCPU-minutes."]}}